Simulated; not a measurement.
{"series": "Quadrupole couplings: single H atoms in oxygen vacancies in amorphous Ga–Zn oxide (Ga:Zn = 1:5)", "what_changes": "the site", "about": "These values are gathered from the members' own records, and the series may have further members that aren't given here. A pair of members is compared in the methods that have both. The methods disagree on it if two put it in opposite orders, each by more than any stated margin, and it's otherwise too close to tell if one is within that margin. Signs are counted likewise. A percentage is null where the mean size is within the margin. Agreement between methods doesn't show that they're right.", "quantities": [{"quantity": "the size of ⁷¹Ga's C_Q at a metal with a share of the trapped electrons at charge −1 (with two electrons trapped on metals), in MHz", "methods_and_checks": ["Plane-wave PAW DFT in VASP 6.6.1, with the potentials In_d, Ga_d_GW, Zn, O and H, at 450 eV, in a periodic amorphous cell of about 72 metal atoms, made self-consistent at the one k-point (¼, ¼, ¼). Each run begins with a rough one in PBEsol, which in a charged cell gives a BRMIX warning, as it starts from neutral atoms. Every run is a single point at a structure that r²SCAN relaxed in our DFT code, in a cell that a learned potential had quenched. A defect's structure is a minimum from a search about one site. It needn't be the lowest there, nor its charge the stable one. The cell has one defect for about 100 O, and a uniform background cancels any charge. Its O are matched to the perfect film's by the least movement, which also names any vacant site, and a distance from the defect is from the nearest of that site and its H. r²SCAN and LAK are meta-GGAs, and HSE06 is a screened hybrid. A quadrupole coupling, as NMR sees it, is C_Q = eQV_zz/h, where V_zz is the largest principal value in size of the electric field gradient at the nucleus, with the atoms at rest and no spin. η is that tensor's asymmetry, from 0 to 1, and near 1 the sign of C_Q means little. Q is 2.85783 for ²H, −25.58 for ¹⁷O, 772 for ¹¹⁵In, 107 for ⁷¹Ga and 122 for ⁶⁷Zn, in mb (Pyykkö, Mol. Phys. 116, 1328, 2018), the last good to 8%. The cores are frozen, so their polarisation is left out. The atoms described are any H, any hydroxyl's O, the nearest metal to any H on metal and, where electrons are trapped, the nearby metal or pair of metals whose spheres gain most s electrons in r²SCAN. Beside an H, those must also match the metals that hold the electrons in our DFT code. If that leaves no O or no metal, the most changed one is added, which is that within 4 Å whose 1s level the defect moves most, up or down. In, Ga and Zn count as bonded to O within 2.65, 2.35 and 2.5 Å, and to H within 2.45, 2.2 and 2.25, and H to O within 1.3. Against PySCF's r²SCAN with all electrons in 11 small molecules, the gradients at In, Ga and Zn were on average 10 to 12% too small with the usual potentials, and 2 to 4% with semicore ones, which free the next s and p shells. With either they were about 4% too small at O, and 3% too large at H. In four cells of amorphous InGaZnO₄, semicore potentials raised In's by 10%, Ga's by 9% and Zn's by 4%. No value here is corrected for that. In five defects' cells with the usual potentials, a cutoff of 600 eV or four k-points moved an element's in r²SCAN by under 1% on average. No larger cell was tried, and no second code has repeated a film. Against seven measured couplings of Zn, Ga and O in crystalline oxides and hydroxides, r²SCAN's median miss was 20%, which misses our bar of 15%, LAK's 20% and HSE06's 18%. r²SCAN's were 20 to 26% too small at three Ga, 43% at the one Zn, and up to 17% too large at three O. With semicore potentials, which we tried afterwards, its median miss was 18%. We found none at In or H, or in a film."], "members": [{"member": "cell 1, site 130, Ga 7 (4 O)", "note": "Its form is shallow in r²SCAN, and may ionise in a larger cell. Its form lies over another that a wider search found at its site. Its form is of a sort that in HSE06 is almost never as stable as charge +1, except in Ga-rich films with no In.", "r²SCAN": 21.0, "LAK": 22.2, "HSE06": 22.1}, {"member": "cell 1, site 86, Ga 0 (3 O)", "note": "Its form lies over another that a wider search found at its site. Its form is of a sort that in HSE06 is almost never as stable as charge +1, except in Ga-rich films with no In.", "r²SCAN": 29.4, "LAK": 29.6, "HSE06": 30.2}, {"member": "cell 1, site 86, from a later search, Ga 0 (3 O)", "note": "Its form is shallow in r²SCAN, and may ionise in a larger cell. Its form is of a sort that in HSE06 is almost never as stable as charge +1, except in Ga-rich films with no In.", "r²SCAN": 28.2, "LAK": 29.6, "HSE06": 29.7}, {"member": "cell 2, site 83, Ga 3 (3 O)", "note": "Its form lies over another that a wider search found at its site. Its form is of a sort that in HSE06 is almost never as stable as charge +1, except in Ga-rich films with no In.", "r²SCAN": 36.0, "LAK": 36.4, "HSE06": 36.9}, {"member": "cell 3, site 119, Ga 6 (3 O)", "note": "Its form is shallow in r²SCAN, and may ionise in a larger cell. Its form is of a sort that in HSE06 is almost never as stable as charge +1, except in Ga-rich films with no In.", "r²SCAN": 27.0, "LAK": 28.3, "HSE06": 28.7}, {"member": "cell 4, site 130, Ga 6 (3 O)", "note": "Its form is of a sort that in HSE06 is almost never as stable as charge +1, except in Ga-rich films with no In.", "r²SCAN": 19.4, "LAK": 20.5, "HSE06": 20.7}, {"member": "cell 4, site 141, Ga 3 (3 O)", "note": "Its form is of a sort that in HSE06 is almost never as stable as charge +1, except in Ga-rich films with no In.", "r²SCAN": 24.2, "LAK": 24.8, "HSE06": 25.0}, {"member": "cell 4, site 96, Ga 5 (3 O)", "note": "Its form lies over another that a wider search found at its site. Its form is of a sort that in HSE06 is almost never as stable as charge +1, except in Ga-rich films with no In.", "LAK": 18.5, "HSE06": 17.9}, {"member": "cell 4, site 96, Ga 9 (3 O)", "note": "Its form lies over another that a wider search found at its site. Its form is of a sort that in HSE06 is almost never as stable as charge +1, except in Ga-rich films with no In.", "r²SCAN": 12.1, "LAK": 12.9, "HSE06": 12.8}, {"member": "cell 5, site 116, Ga 8 (3 O)", "note": "Its form is shallow in r²SCAN, and may ionise in a larger cell. Its form lies over another that a wider search found at its site. Its form is of a sort that in HSE06 is almost never as stable as charge +1, except in Ga-rich films with no In.", "r²SCAN": 24.6, "LAK": 26.1, "HSE06": 26.4}, {"member": "cell 5, site 81, Ga 3 (3 O)", "note": "Its form is of a sort that in HSE06 is almost never as stable as charge +1, except in Ga-rich films with no In.", "r²SCAN": 21.1, "LAK": 22.5, "HSE06": 22.1}, {"member": "cell 6, site 100, Ga 3 (3 O)", "note": "Its form is of a sort that in HSE06 is almost never as stable as charge +1, except in Ga-rich films with no In.", "r²SCAN": 16.7, "LAK": 17.9, "HSE06": 17.5}, {"member": "cell 6, site 113, Ga 0 (3 O)", "note": "Its form is shallow in r²SCAN, and may ionise in a larger cell. Its form is of a sort that in HSE06 is almost never as stable as charge +1, except in Ga-rich films with no In.", "r²SCAN": 18.4, "LAK": 20.0, "HSE06": 19.7}, {"note": "Its form is of a sort that in HSE06 is almost never as stable as charge +1, except in Ga-rich films with no In.", "r²SCAN": 27.7, "LAK": 29.0, "HSE06": 28.9}]}, {"quantity": "the size of ²H's C_Q at an H on metal at charge −1 (with two electrons trapped on metals), in MHz", "methods_and_checks": ["Plane-wave PAW DFT in VASP 6.6.1, with the potentials In_d, Ga_d_GW, Zn, O and H, at 450 eV, in a periodic amorphous cell of about 72 metal atoms, made self-consistent at the one k-point (¼, ¼, ¼). Each run begins with a rough one in PBEsol, which in a charged cell gives a BRMIX warning, as it starts from neutral atoms. Every run is a single point at a structure that r²SCAN relaxed in our DFT code, in a cell that a learned potential had quenched. A defect's structure is a minimum from a search about one site. It needn't be the lowest there, nor its charge the stable one. The cell has one defect for about 100 O, and a uniform background cancels any charge. Its O are matched to the perfect film's by the least movement, which also names any vacant site, and a distance from the defect is from the nearest of that site and its H. r²SCAN and LAK are meta-GGAs, and HSE06 is a screened hybrid. A quadrupole coupling, as NMR sees it, is C_Q = eQV_zz/h, where V_zz is the largest principal value in size of the electric field gradient at the nucleus, with the atoms at rest and no spin. η is that tensor's asymmetry, from 0 to 1, and near 1 the sign of C_Q means little. Q is 2.85783 for ²H, −25.58 for ¹⁷O, 772 for ¹¹⁵In, 107 for ⁷¹Ga and 122 for ⁶⁷Zn, in mb (Pyykkö, Mol. Phys. 116, 1328, 2018), the last good to 8%. The cores are frozen, so their polarisation is left out. The atoms described are any H, any hydroxyl's O, the nearest metal to any H on metal and, where electrons are trapped, the nearby metal or pair of metals whose spheres gain most s electrons in r²SCAN. Beside an H, those must also match the metals that hold the electrons in our DFT code. If that leaves no O or no metal, the most changed one is added, which is that within 4 Å whose 1s level the defect moves most, up or down. In, Ga and Zn count as bonded to O within 2.65, 2.35 and 2.5 Å, and to H within 2.45, 2.2 and 2.25, and H to O within 1.3. Against PySCF's r²SCAN with all electrons in 11 small molecules, the gradients at In, Ga and Zn were on average 10 to 12% too small with the usual potentials, and 2 to 4% with semicore ones, which free the next s and p shells. With either they were about 4% too small at O, and 3% too large at H. In four cells of amorphous InGaZnO₄, semicore potentials raised In's by 10%, Ga's by 9% and Zn's by 4%. No value here is corrected for that. In five defects' cells with the usual potentials, a cutoff of 600 eV or four k-points moved an element's in r²SCAN by under 1% on average. No larger cell was tried, and no second code has repeated a film. Against seven measured couplings of Zn, Ga and O in crystalline oxides and hydroxides, r²SCAN's median miss was 20%, which misses our bar of 15%, LAK's 20% and HSE06's 18%. r²SCAN's were 20 to 26% too small at three Ga, 43% at the one Zn, and up to 17% too large at three O. With semicore potentials, which we tried afterwards, its median miss was 18%. We found none at In or H, or in a film."], "members": [{"note": "Its form is shallow in r²SCAN, and may ionise in a larger cell. Its form lies over another that a wider search found at its site. Its form is of a sort that in HSE06 is almost never as stable as charge +1, except in Ga-rich films with no In.", "r²SCAN": 0.053, "LAK": 0.055, "HSE06": 0.055}, {"note": "Its form is shallow in r²SCAN, and may ionise in a larger cell. Its form lies over another that a wider search found at its site. Its form is of a sort that in HSE06 is almost never as stable as charge +1, except in Ga-rich films with no In."}, {"note": "Its form is shallow in r²SCAN, and may ionise in a larger cell. Its form lies over another that a wider search found at its site. Its form is of a sort that in HSE06 is almost never as stable as charge +1, except in Ga-rich films with no In.", "r²SCAN": 0.071, "LAK": 0.073, "HSE06": 0.071}, {"note": "Its form lies over another that a wider search found at its site. Its form is of a sort that in HSE06 is almost never as stable as charge +1, except in Ga-rich films with no In.", "r²SCAN": 0.095, "LAK": 0.099, "HSE06": 0.098}, {"note": "Its form is shallow in r²SCAN, and may ionise in a larger cell. Its form is of a sort that in HSE06 is almost never as stable as charge +1, except in Ga-rich films with no In.", "r²SCAN": 0.033, "LAK": 0.035, "HSE06": 0.034}, {"note": "Its form lies over another that a wider search found at its site. Its form is of a sort that in HSE06 is almost never as stable as charge +1, except in Ga-rich films with no In.", "r²SCAN": 0.038, "LAK": 0.039, "HSE06": 0.041}, {"note": "Its form is of a sort that in HSE06 is almost never as stable as charge +1, except in Ga-rich films with no In."}, {"note": "Its form lies over another that a wider search found at its site. Its form is of a sort that in HSE06 is almost never as stable as charge +1, except in Ga-rich films with no In.", "r²SCAN": 0.038, "LAK": 0.04, "HSE06": 0.04}, {"note": "Its form lies over another that a wider search found at its site. Its form is of a sort that in HSE06 is almost never as stable as charge +1, except in Ga-rich films with no In.", "r²SCAN": 0.039, "LAK": 0.04, "HSE06": 0.04}, {"note": "Its form lies over another that a wider search found at its site. Its form is of a sort that in HSE06 is almost never as stable as charge +1, except in Ga-rich films with no In.", "r²SCAN": 0.05}, {"note": "Its form is shallow in r²SCAN, and may ionise in a larger cell. Its form is of a sort that in HSE06 is almost never as stable as charge +1, except in Ga-rich films with no In.", "r²SCAN": 0.046, "LAK": 0.048, "HSE06": 0.047}, {"note": "Its form is of a sort that in HSE06 is almost never as stable as charge +1, except in Ga-rich films with no In.", "r²SCAN": 0.063}, {"note": "Its form is shallow in r²SCAN, and may ionise in a larger cell. Its form lies over another that a wider search found at its site. Its form is of a sort that in HSE06 is almost never as stable as charge +1, except in Ga-rich films with no In. Its form relaxes to another structure in HSE06.", "r²SCAN": 0.043, "LAK": 0.045, "HSE06": 0.045}, {"note": "Its form is of a sort that in HSE06 is almost never as stable as charge +1, except in Ga-rich films with no In.", "r²SCAN": 0.069, "LAK": 0.071, "HSE06": 0.072}, {"note": "Its form is of a sort that in HSE06 is almost never as stable as charge +1, except in Ga-rich films with no In.", "r²SCAN": 0.039, "LAK": 0.04, "HSE06": 0.041}, {"note": "Its form lies over another that a wider search found at its site. Its form is of a sort that in HSE06 is almost never as stable as charge +1, except in Ga-rich films with no In.", "r²SCAN": 0.061, "HSE06": 0.065}, {"note": "Its form is shallow in r²SCAN, and may ionise in a larger cell. Its form lies over another that a wider search found at its site. Its form is of a sort that in HSE06 is almost never as stable as charge +1, except in Ga-rich films with no In.", "r²SCAN": 0.075, "LAK": 0.078, "HSE06": 0.077}, {"note": "Its form is shallow in r²SCAN, and may ionise in a larger cell. Its form is of a sort that in HSE06 is almost never as stable as charge +1, except in Ga-rich films with no In.", "r²SCAN": 0.05}, {"note": "Its form is of a sort that in HSE06 is almost never as stable as charge +1, except in Ga-rich films with no In.", "r²SCAN": 0.053, "LAK": 0.054, "HSE06": 0.055}, {"note": "Its form is of a sort that in HSE06 is almost never as stable as charge +1, except in Ga-rich films with no In.", "r²SCAN": 0.029, "LAK": 0.03, "HSE06": 0.031}, {"note": "Its form is shallow in r²SCAN, and may ionise in a larger cell. Its form is of a sort that in HSE06 is almost never as stable as charge +1, except in Ga-rich films with no In.", "r²SCAN": 0.05, "HSE06": 0.053}, {"note": "Its form is shallow in r²SCAN, and may ionise in a larger cell. Its form lies over another that a wider search found at its site. Its form is of a sort that in HSE06 is almost never as stable as charge +1, except in Ga-rich films with no In.", "r²SCAN": 0.029, "LAK": 0.031, "HSE06": 0.032}, {"note": "Its form is shallow in r²SCAN, and may ionise in a larger cell. Its form is of a sort that in HSE06 is almost never as stable as charge +1, except in Ga-rich films with no In.", "r²SCAN": 0.077, "LAK": 0.079, "HSE06": 0.079}, {"note": "Its form is of a sort that in HSE06 is almost never as stable as charge +1, except in Ga-rich films with no In.", "r²SCAN": 0.047, "LAK": 0.049, "HSE06": 0.048}, {"note": "Its form is shallow in r²SCAN, and may ionise in a larger cell. Its form is of a sort that in HSE06 is almost never as stable as charge +1, except in Ga-rich films with no In.", "r²SCAN": 0.081, "LAK": 0.083, "HSE06": 0.084}]}, {"quantity": "the size of ²H's C_Q at an H on metal at charge +1, in MHz", "methods_and_checks": ["Plane-wave PAW DFT in VASP 6.6.1, with the potentials In_d, Ga_d_GW, Zn, O and H, at 450 eV, in a periodic amorphous cell of about 72 metal atoms, made self-consistent at the one k-point (¼, ¼, ¼). Each run begins with a rough one in PBEsol, which in a charged cell gives a BRMIX warning, as it starts from neutral atoms. Every run is a single point at a structure that r²SCAN relaxed in our DFT code, in a cell that a learned potential had quenched. A defect's structure is a minimum from a search about one site. It needn't be the lowest there, nor its charge the stable one. The cell has one defect for about 100 O, and a uniform background cancels any charge. Its O are matched to the perfect film's by the least movement, which also names any vacant site, and a distance from the defect is from the nearest of that site and its H. r²SCAN and LAK are meta-GGAs, and HSE06 is a screened hybrid. A quadrupole coupling, as NMR sees it, is C_Q = eQV_zz/h, where V_zz is the largest principal value in size of the electric field gradient at the nucleus, with the atoms at rest and no spin. η is that tensor's asymmetry, from 0 to 1, and near 1 the sign of C_Q means little. Q is 2.85783 for ²H, −25.58 for ¹⁷O, 772 for ¹¹⁵In, 107 for ⁷¹Ga and 122 for ⁶⁷Zn, in mb (Pyykkö, Mol. Phys. 116, 1328, 2018), the last good to 8%. The cores are frozen, so their polarisation is left out. The atoms described are any H, any hydroxyl's O, the nearest metal to any H on metal and, where electrons are trapped, the nearby metal or pair of metals whose spheres gain most s electrons in r²SCAN. Beside an H, those must also match the metals that hold the electrons in our DFT code. If that leaves no O or no metal, the most changed one is added, which is that within 4 Å whose 1s level the defect moves most, up or down. In, Ga and Zn count as bonded to O within 2.65, 2.35 and 2.5 Å, and to H within 2.45, 2.2 and 2.25, and H to O within 1.3. Against PySCF's r²SCAN with all electrons in 11 small molecules, the gradients at In, Ga and Zn were on average 10 to 12% too small with the usual potentials, and 2 to 4% with semicore ones, which free the next s and p shells. With either they were about 4% too small at O, and 3% too large at H. In four cells of amorphous InGaZnO₄, semicore potentials raised In's by 10%, Ga's by 9% and Zn's by 4%. No value here is corrected for that. In five defects' cells with the usual potentials, a cutoff of 600 eV or four k-points moved an element's in r²SCAN by under 1% on average. No larger cell was tried, and no second code has repeated a film. Against seven measured couplings of Zn, Ga and O in crystalline oxides and hydroxides, r²SCAN's median miss was 20%, which misses our bar of 15%, LAK's 20% and HSE06's 18%. r²SCAN's were 20 to 26% too small at three Ga, 43% at the one Zn, and up to 17% too large at three O. With semicore potentials, which we tried afterwards, its median miss was 18%. We found none at In or H, or in a film."], "members": [{"r²SCAN": 0.045, "LAK": 0.046, "HSE06": 0.047}, {"note": "Its form lies over another that a wider search found at its site."}, {"note": "Its form leaves a lasting rearrangement of the film.", "r²SCAN": 0.093, "LAK": 0.096, "HSE06": 0.095}, {"note": "Its form leaves a lasting rearrangement of the film.", "r²SCAN": 0.065, "HSE06": 0.067}, {"r²SCAN": 0.036, "LAK": 0.037, "HSE06": 0.039}, {"note": "Its form leaves a lasting rearrangement of the film.", "r²SCAN": 0.074, "LAK": 0.076, "HSE06": 0.076}, {"r²SCAN": 0.079, "LAK": 0.082, "HSE06": 0.082}, {"HSE06": 0.063}, {"r²SCAN": 0.057, "LAK": 0.059, "HSE06": 0.059}, {"r²SCAN": 0.068, "LAK": 0.071, "HSE06": 0.069}, {"r²SCAN": 0.091, "LAK": 0.094, "HSE06": 0.094}, {"r²SCAN": 0.058, "LAK": 0.06, "HSE06": 0.061}, {"r²SCAN": 0.053, "LAK": 0.054, "HSE06": 0.055}, {"r²SCAN": 0.058, "LAK": 0.059, "HSE06": 0.06}, {"r²SCAN": 0.059, "HSE06": 0.061}, {"LAK": 0.068, "HSE06": 0.067}, {"r²SCAN": 0.071, "LAK": 0.074, "HSE06": 0.072}, {"r²SCAN": 0.065, "HSE06": 0.067}, {"note": "Its form lies over another that a wider search found at its site.", "r²SCAN": 0.036, "LAK": 0.037, "HSE06": 0.038}, {"LAK": 0.053, "HSE06": 0.053}, {"r²SCAN": 0.075, "LAK": 0.078, "HSE06": 0.077}, {"r²SCAN": 0.04, "LAK": 0.041, "HSE06": 0.043}]}, {"quantity": "the size of ¹⁷O's C_Q at the most changed O within 4 Å at charge −1 (with two electrons trapped on metals), in MHz", "methods_and_checks": ["Plane-wave PAW DFT in VASP 6.6.1, with the potentials In_d, Ga_d_GW, Zn, O and H, at 450 eV, in a periodic amorphous cell of about 72 metal atoms, made self-consistent at the one k-point (¼, ¼, ¼). Each run begins with a rough one in PBEsol, which in a charged cell gives a BRMIX warning, as it starts from neutral atoms. Every run is a single point at a structure that r²SCAN relaxed in our DFT code, in a cell that a learned potential had quenched. A defect's structure is a minimum from a search about one site. It needn't be the lowest there, nor its charge the stable one. The cell has one defect for about 100 O, and a uniform background cancels any charge. Its O are matched to the perfect film's by the least movement, which also names any vacant site, and a distance from the defect is from the nearest of that site and its H. r²SCAN and LAK are meta-GGAs, and HSE06 is a screened hybrid. A quadrupole coupling, as NMR sees it, is C_Q = eQV_zz/h, where V_zz is the largest principal value in size of the electric field gradient at the nucleus, with the atoms at rest and no spin. η is that tensor's asymmetry, from 0 to 1, and near 1 the sign of C_Q means little. Q is 2.85783 for ²H, −25.58 for ¹⁷O, 772 for ¹¹⁵In, 107 for ⁷¹Ga and 122 for ⁶⁷Zn, in mb (Pyykkö, Mol. Phys. 116, 1328, 2018), the last good to 8%. The cores are frozen, so their polarisation is left out. The atoms described are any H, any hydroxyl's O, the nearest metal to any H on metal and, where electrons are trapped, the nearby metal or pair of metals whose spheres gain most s electrons in r²SCAN. Beside an H, those must also match the metals that hold the electrons in our DFT code. If that leaves no O or no metal, the most changed one is added, which is that within 4 Å whose 1s level the defect moves most, up or down. In, Ga and Zn count as bonded to O within 2.65, 2.35 and 2.5 Å, and to H within 2.45, 2.2 and 2.25, and H to O within 1.3. Against PySCF's r²SCAN with all electrons in 11 small molecules, the gradients at In, Ga and Zn were on average 10 to 12% too small with the usual potentials, and 2 to 4% with semicore ones, which free the next s and p shells. With either they were about 4% too small at O, and 3% too large at H. In four cells of amorphous InGaZnO₄, semicore potentials raised In's by 10%, Ga's by 9% and Zn's by 4%. No value here is corrected for that. In five defects' cells with the usual potentials, a cutoff of 600 eV or four k-points moved an element's in r²SCAN by under 1% on average. No larger cell was tried, and no second code has repeated a film. Against seven measured couplings of Zn, Ga and O in crystalline oxides and hydroxides, r²SCAN's median miss was 20%, which misses our bar of 15%, LAK's 20% and HSE06's 18%. r²SCAN's were 20 to 26% too small at three Ga, 43% at the one Zn, and up to 17% too large at three O. With semicore potentials, which we tried afterwards, its median miss was 18%. We found none at In or H, or in a film."], "members": [{"member": "cell 1, site 130, O 123 (GaZn3)", "note": "Its form is shallow in r²SCAN, and may ionise in a larger cell. Its form lies over another that a wider search found at its site. Its form is of a sort that in HSE06 is almost never as stable as charge +1, except in Ga-rich films with no In.", "r²SCAN": 3.68, "LAK": 3.47, "HSE06": 3.87}, {"member": "cell 1, site 130, from a later search, O 91 (Ga2Zn2)", "note": "Its form is shallow in r²SCAN, and may ionise in a larger cell. Its form lies over another that a wider search found at its site. Its form is of a sort that in HSE06 is almost never as stable as charge +1, except in Ga-rich films with no In.", "r²SCAN": 4.27, "LAK": 4.02, "HSE06": 4.38}, {"member": "cell 1, site 76, O 116 (Zn4)", "note": "Its form is shallow in r²SCAN, and may ionise in a larger cell. Its form lies over another that a wider search found at its site. Its form is of a sort that in HSE06 is almost never as stable as charge +1, except in Ga-rich films with no In.", "r²SCAN": 1.79, "LAK": 1.74, "HSE06": 1.73}, {"member": "cell 1, site 86, O 75 (Ga2Zn)", "note": "Its form lies over another that a wider search found at its site. Its form is of a sort that in HSE06 is almost never as stable as charge +1, except in Ga-rich films with no In.", "r²SCAN": 3.88, "LAK": 3.51, "HSE06": 4.13}, {"member": "cell 1, site 86, from a later search, O 97 (GaZn3)", "note": "Its form is shallow in r²SCAN, and may ionise in a larger cell. Its form is of a sort that in HSE06 is almost never as stable as charge +1, except in Ga-rich films with no In.", "r²SCAN": 2.53, "LAK": 2.44, "HSE06": 2.57}, {"note": "Its form lies over another that a wider search found at its site. Its form is of a sort that in HSE06 is almost never as stable as charge +1, except in Ga-rich films with no In.", "r²SCAN": 4.04, "LAK": 3.65, "HSE06": 4.22}, {"note": "Its form is of a sort that in HSE06 is almost never as stable as charge +1, except in Ga-rich films with no In."}, {"member": "cell 2, site 142, O 78 (Zn4)", "note": "Its form lies over another that a wider search found at its site. Its form is of a sort that in HSE06 is almost never as stable as charge +1, except in Ga-rich films with no In.", "r²SCAN": 1.11, "LAK": 1.11, "HSE06": 1.09}, {"member": "cell 2, site 142, from a later search, O 78 (Zn4)", "note": "Its form lies over another that a wider search found at its site. Its form is of a sort that in HSE06 is almost never as stable as charge +1, except in Ga-rich films with no In.", "r²SCAN": 1.37, "LAK": 1.35, "HSE06": 1.36}, {"member": "cell 2, site 83, O 90 (GaZn3)", "note": "Its form lies over another that a wider search found at its site. Its form is of a sort that in HSE06 is almost never as stable as charge +1, except in Ga-rich films with no In.", "r²SCAN": 2.85, "LAK": 2.76, "HSE06": 2.89}, {"member": "cell 3, site 119, O 135 (GaZn3)", "note": "Its form is shallow in r²SCAN, and may ionise in a larger cell. Its form is of a sort that in HSE06 is almost never as stable as charge +1, except in Ga-rich films with no In.", "r²SCAN": 2.04, "LAK": 1.93, "HSE06": 2.15}, {"member": "cell 3, site 84, O 114 (Ga2)", "note": "Its form is of a sort that in HSE06 is almost never as stable as charge +1, except in Ga-rich films with no In.", "r²SCAN": 5.5, "LAK": 5.06, "HSE06": 5.77}, {"member": "cell 3, site 90, O 76 (GaZn3)", "note": "Its form is shallow in r²SCAN, and may ionise in a larger cell. Its form lies over another that a wider search found at its site. Its form is of a sort that in HSE06 is almost never as stable as charge +1, except in Ga-rich films with no In. Its form relaxes to another structure in HSE06.", "r²SCAN": 3.37, "LAK": 3.19, "HSE06": 3.52}, {"member": "cell 4, site 130, O 109 (GaZn2)", "note": "Its form is of a sort that in HSE06 is almost never as stable as charge +1, except in Ga-rich films with no In.", "r²SCAN": 5.48, "LAK": 5.13, "HSE06": 5.62}, {"member": "cell 4, site 141, O 89 (Ga2Zn2)", "note": "Its form is of a sort that in HSE06 is almost never as stable as charge +1, except in Ga-rich films with no In.", "r²SCAN": 3.44, "LAK": 3.28, "HSE06": 3.48}, {"member": "cell 4, site 96, O 72 (Zn4)", "note": "Its form lies over another that a wider search found at its site. Its form is of a sort that in HSE06 is almost never as stable as charge +1, except in Ga-rich films with no In.", "r²SCAN": 2.34, "LAK": 2.14, "HSE06": 2.39}, {"member": "cell 5, site 116, O 96 (Zn4)", "note": "Its form is shallow in r²SCAN, and may ionise in a larger cell. Its form lies over another that a wider search found at its site. Its form is of a sort that in HSE06 is almost never as stable as charge +1, except in Ga-rich films with no In.", "r²SCAN": 1.55, "LAK": 1.43, "HSE06": 1.59}, {"member": "cell 5, site 117, O 95 (Zn3)", "note": "Its form is shallow in r²SCAN, and may ionise in a larger cell. Its form is of a sort that in HSE06 is almost never as stable as charge +1, except in Ga-rich films with no In.", "r²SCAN": 4.58, "LAK": 4.28, "HSE06": 4.75}, {"member": "cell 5, site 81, O 100 (GaZn2)", "note": "Its form is of a sort that in HSE06 is almost never as stable as charge +1, except in Ga-rich films with no In.", "r²SCAN": 4.38, "LAK": 4.19, "HSE06": 4.43}, {"member": "cell 6, site 100, O 130 (GaZn3)", "note": "Its form is of a sort that in HSE06 is almost never as stable as charge +1, except in Ga-rich films with no In.", "r²SCAN": 3.37, "LAK": 3.21, "HSE06": 3.52}, {"member": "cell 6, site 113, O 115 (GaZn3)", "note": "Its form is shallow in r²SCAN, and may ionise in a larger cell. Its form is of a sort that in HSE06 is almost never as stable as charge +1, except in Ga-rich films with no In.", "r²SCAN": 1.79, "LAK": 1.7, "HSE06": 1.81}, {"member": "cell 6, site 91, O 91 (GaZn3)", "note": "Its form is shallow in r²SCAN, and may ionise in a larger cell. Its form lies over another that a wider search found at its site. Its form is of a sort that in HSE06 is almost never as stable as charge +1, except in Ga-rich films with no In.", "r²SCAN": 2.57, "LAK": 2.52, "HSE06": 2.71}, {"member": "cell 7, site 113, O 105 (Zn4)", "note": "Its form is shallow in r²SCAN, and may ionise in a larger cell. Its form is of a sort that in HSE06 is almost never as stable as charge +1, except in Ga-rich films with no In.", "r²SCAN": 3.23, "LAK": 3.07, "HSE06": 3.29}, {"note": "Its form is of a sort that in HSE06 is almost never as stable as charge +1, except in Ga-rich films with no In.", "r²SCAN": 2.54, "LAK": 2.39, "HSE06": 2.63}, {"member": "cell 7, site 147, O 101 (Zn4)", "note": "Its form is shallow in r²SCAN, and may ionise in a larger cell. Its form is of a sort that in HSE06 is almost never as stable as charge +1, except in Ga-rich films with no In.", "r²SCAN": 2.71, "LAK": 2.56, "HSE06": 2.78}]}, {"quantity": "the size of ¹⁷O's C_Q at the most changed O within 4 Å at charge +1, in MHz", "methods_and_checks": ["Plane-wave PAW DFT in VASP 6.6.1, with the potentials In_d, Ga_d_GW, Zn, O and H, at 450 eV, in a periodic amorphous cell of about 72 metal atoms, made self-consistent at the one k-point (¼, ¼, ¼). Each run begins with a rough one in PBEsol, which in a charged cell gives a BRMIX warning, as it starts from neutral atoms. Every run is a single point at a structure that r²SCAN relaxed in our DFT code, in a cell that a learned potential had quenched. A defect's structure is a minimum from a search about one site. It needn't be the lowest there, nor its charge the stable one. The cell has one defect for about 100 O, and a uniform background cancels any charge. Its O are matched to the perfect film's by the least movement, which also names any vacant site, and a distance from the defect is from the nearest of that site and its H. r²SCAN and LAK are meta-GGAs, and HSE06 is a screened hybrid. A quadrupole coupling, as NMR sees it, is C_Q = eQV_zz/h, where V_zz is the largest principal value in size of the electric field gradient at the nucleus, with the atoms at rest and no spin. η is that tensor's asymmetry, from 0 to 1, and near 1 the sign of C_Q means little. Q is 2.85783 for ²H, −25.58 for ¹⁷O, 772 for ¹¹⁵In, 107 for ⁷¹Ga and 122 for ⁶⁷Zn, in mb (Pyykkö, Mol. Phys. 116, 1328, 2018), the last good to 8%. The cores are frozen, so their polarisation is left out. The atoms described are any H, any hydroxyl's O, the nearest metal to any H on metal and, where electrons are trapped, the nearby metal or pair of metals whose spheres gain most s electrons in r²SCAN. Beside an H, those must also match the metals that hold the electrons in our DFT code. If that leaves no O or no metal, the most changed one is added, which is that within 4 Å whose 1s level the defect moves most, up or down. In, Ga and Zn count as bonded to O within 2.65, 2.35 and 2.5 Å, and to H within 2.45, 2.2 and 2.25, and H to O within 1.3. Against PySCF's r²SCAN with all electrons in 11 small molecules, the gradients at In, Ga and Zn were on average 10 to 12% too small with the usual potentials, and 2 to 4% with semicore ones, which free the next s and p shells. With either they were about 4% too small at O, and 3% too large at H. In four cells of amorphous InGaZnO₄, semicore potentials raised In's by 10%, Ga's by 9% and Zn's by 4%. No value here is corrected for that. In five defects' cells with the usual potentials, a cutoff of 600 eV or four k-points moved an element's in r²SCAN by under 1% on average. No larger cell was tried, and no second code has repeated a film. Against seven measured couplings of Zn, Ga and O in crystalline oxides and hydroxides, r²SCAN's median miss was 20%, which misses our bar of 15%, LAK's 20% and HSE06's 18%. r²SCAN's were 20 to 26% too small at three Ga, 43% at the one Zn, and up to 17% too large at three O. With semicore potentials, which we tried afterwards, its median miss was 18%. We found none at In or H, or in a film."], "members": [{"member": "cell 1, site 130, O 87 (GaZn2)", "r²SCAN": 4.48, "LAK": 4.21, "HSE06": 4.65}, {"note": "Its form lies over another that a wider search found at its site.", "r²SCAN": 2.0}, {"member": "cell 1, site 86, O 95 (GaZn2)", "note": "Its form leaves a lasting rearrangement of the film.", "r²SCAN": 5.36, "LAK": 5.11, "HSE06": 5.45}, {"note": "Its form leaves a lasting rearrangement of the film.", "r²SCAN": 6.14, "LAK": 5.75, "HSE06": 6.31}, {"member": "cell 2, site 142, O 143 (GaZn3)", "r²SCAN": 2.05, "LAK": 2.01, "HSE06": 2.08}, {"member": "cell 2, site 83, O 99 (Zn3)", "note": "Its form leaves a lasting rearrangement of the film.", "r²SCAN": 4.3, "LAK": 3.96, "HSE06": 4.48}, {"member": "cell 3, site 119, O 94 (Zn3)", "r²SCAN": 3.88, "LAK": 3.56, "HSE06": 4.02}, {"member": "cell 3, site 84, O 91 (GaZn3)", "r²SCAN": 1.68, "LAK": 1.48, "HSE06": 1.77}, {"member": "cell 3, site 90, O 141 (GaZn2)", "r²SCAN": 5.16, "LAK": 4.69, "HSE06": 5.38}, {"member": "cell 4, site 130, O 106 (GaZn3)", "r²SCAN": 3.36, "LAK": 3.07, "HSE06": 3.51}, {"member": "cell 4, site 141, O 140 (GaZn3)", "r²SCAN": 4.28, "LAK": 4.02, "HSE06": 4.42}, {"member": "cell 4, site 96, O 96 (Zn4)", "r²SCAN": 2.96, "LAK": 2.84, "HSE06": 3.03}, {"member": "cell 5, site 116, O 78 (GaZn2)", "r²SCAN": 5.42, "LAK": 5.17, "HSE06": 5.59}, {"member": "cell 5, site 117, O 95 (Zn3)", "r²SCAN": 4.5, "LAK": 4.22, "HSE06": 4.62}, {"member": "cell 5, site 81, O 99 (Zn3)", "r²SCAN": 5.11, "LAK": 4.69, "HSE06": 5.28}, {"member": "cell 6, site 100, O 139 (GaZn3)", "r²SCAN": 3.14, "LAK": 2.96, "HSE06": 3.28}, {"member": "cell 6, site 113, O 115 (GaZn2)", "r²SCAN": 5.08, "LAK": 4.75, "HSE06": 5.31}, {"member": "cell 6, site 91, O 91 (GaZn3)", "r²SCAN": 2.93, "LAK": 2.8, "HSE06": 3.09}, {"member": "cell 7, site 113, O 86 (GaZn3)", "note": "Its form lies over another that a wider search found at its site.", "r²SCAN": 2.54, "LAK": 2.42, "HSE06": 2.64}, {"member": "cell 7, site 113, from a later search, O 105 (Zn4)", "r²SCAN": 3.08, "LAK": 2.94, "HSE06": 3.14}, {"r²SCAN": 5.11, "LAK": 4.78, "HSE06": 5.29}, {"member": "cell 7, site 147, O 85 (GaZn2)", "r²SCAN": 3.91, "LAK": 3.6, "HSE06": 4.08}]}, {"quantity": "the size of ⁶⁷Zn's C_Q at the nearest metal to an H on metal at charge −1 (with two electrons trapped on metals), in MHz", "methods_and_checks": ["Plane-wave PAW DFT in VASP 6.6.1, with the potentials In_d, Ga_d_GW, Zn, O and H, at 450 eV, in a periodic amorphous cell of about 72 metal atoms, made self-consistent at the one k-point (¼, ¼, ¼). Each run begins with a rough one in PBEsol, which in a charged cell gives a BRMIX warning, as it starts from neutral atoms. Every run is a single point at a structure that r²SCAN relaxed in our DFT code, in a cell that a learned potential had quenched. A defect's structure is a minimum from a search about one site. It needn't be the lowest there, nor its charge the stable one. The cell has one defect for about 100 O, and a uniform background cancels any charge. Its O are matched to the perfect film's by the least movement, which also names any vacant site, and a distance from the defect is from the nearest of that site and its H. r²SCAN and LAK are meta-GGAs, and HSE06 is a screened hybrid. A quadrupole coupling, as NMR sees it, is C_Q = eQV_zz/h, where V_zz is the largest principal value in size of the electric field gradient at the nucleus, with the atoms at rest and no spin. η is that tensor's asymmetry, from 0 to 1, and near 1 the sign of C_Q means little. Q is 2.85783 for ²H, −25.58 for ¹⁷O, 772 for ¹¹⁵In, 107 for ⁷¹Ga and 122 for ⁶⁷Zn, in mb (Pyykkö, Mol. Phys. 116, 1328, 2018), the last good to 8%. The cores are frozen, so their polarisation is left out. The atoms described are any H, any hydroxyl's O, the nearest metal to any H on metal and, where electrons are trapped, the nearby metal or pair of metals whose spheres gain most s electrons in r²SCAN. Beside an H, those must also match the metals that hold the electrons in our DFT code. If that leaves no O or no metal, the most changed one is added, which is that within 4 Å whose 1s level the defect moves most, up or down. In, Ga and Zn count as bonded to O within 2.65, 2.35 and 2.5 Å, and to H within 2.45, 2.2 and 2.25, and H to O within 1.3. Against PySCF's r²SCAN with all electrons in 11 small molecules, the gradients at In, Ga and Zn were on average 10 to 12% too small with the usual potentials, and 2 to 4% with semicore ones, which free the next s and p shells. With either they were about 4% too small at O, and 3% too large at H. In four cells of amorphous InGaZnO₄, semicore potentials raised In's by 10%, Ga's by 9% and Zn's by 4%. No value here is corrected for that. In five defects' cells with the usual potentials, a cutoff of 600 eV or four k-points moved an element's in r²SCAN by under 1% on average. No larger cell was tried, and no second code has repeated a film. Against seven measured couplings of Zn, Ga and O in crystalline oxides and hydroxides, r²SCAN's median miss was 20%, which misses our bar of 15%, LAK's 20% and HSE06's 18%. r²SCAN's were 20 to 26% too small at three Ga, 43% at the one Zn, and up to 17% too large at three O. With semicore potentials, which we tried afterwards, its median miss was 18%. We found none at In or H, or in a film."], "members": [{"member": "cell 1, site 130, Zn 31 (3 O and 1 H)", "note": "Its form is shallow in r²SCAN, and may ionise in a larger cell. Its form lies over another that a wider search found at its site. Its form is of a sort that in HSE06 is almost never as stable as charge +1, except in Ga-rich films with no In.", "r²SCAN": 14.6, "LAK": 14.8, "HSE06": 14.9}, {"member": "cell 1, site 76, Zn 66 (3 O and 1 H)", "note": "Its form is shallow in r²SCAN, and may ionise in a larger cell. Its form lies over another that a wider search found at its site. Its form is of a sort that in HSE06 is almost never as stable as charge +1, except in Ga-rich films with no In.", "r²SCAN": 25.5, "LAK": 25.8, "HSE06": 27.2}, {"note": "Its form lies over another that a wider search found at its site. Its form is of a sort that in HSE06 is almost never as stable as charge +1, except in Ga-rich films with no In.", "r²SCAN": 18.7, "LAK": 18.7, "HSE06": 19.2}, {"note": "Its form is of a sort that in HSE06 is almost never as stable as charge +1, except in Ga-rich films with no In."}, {"member": "cell 2, site 142, Zn 36 (3 O and 1 H)", "note": "Its form lies over another that a wider search found at its site. Its form is of a sort that in HSE06 is almost never as stable as charge +1, except in Ga-rich films with no In.", "r²SCAN": 22.7, "LAK": 23.0, "HSE06": 23.4}, {"member": "cell 2, site 142, from a later search, Zn 36 (3 O and 1 H)", "note": "Its form lies over another that a wider search found at its site. Its form is of a sort that in HSE06 is almost never as stable as charge +1, except in Ga-rich films with no In.", "r²SCAN": 21.2, "LAK": 21.5, "HSE06": 22.0}, {"member": "cell 2, site 83, Zn 32 (3 O and 1 H)", "note": "Its form lies over another that a wider search found at its site. Its form is of a sort that in HSE06 is almost never as stable as charge +1, except in Ga-rich films with no In.", "r²SCAN": 10.8, "LAK": 11.0, "HSE06": 11.2}, {"member": "cell 3, site 119, Zn 65 (3 O and 1 H)", "note": "Its form is shallow in r²SCAN, and may ionise in a larger cell. Its form is of a sort that in HSE06 is almost never as stable as charge +1, except in Ga-rich films with no In.", "r²SCAN": 25.3, "LAK": 25.8, "HSE06": 25.9}, {"member": "cell 3, site 90, Zn 45 (2 O and 1 H)", "note": "Its form is shallow in r²SCAN, and may ionise in a larger cell. Its form lies over another that a wider search found at its site. Its form is of a sort that in HSE06 is almost never as stable as charge +1, except in Ga-rich films with no In. Its form relaxes to another structure in HSE06.", "r²SCAN": 15.8, "LAK": 16.3}, {"member": "cell 4, site 130, Zn 70 (2 O and 1 H)", "note": "Its form is of a sort that in HSE06 is almost never as stable as charge +1, except in Ga-rich films with no In.", "LAK": 12.9}, {"member": "cell 4, site 141, Zn 60 (3 O and 1 H)", "note": "Its form is of a sort that in HSE06 is almost never as stable as charge +1, except in Ga-rich films with no In.", "r²SCAN": 17.9, "LAK": 18.3, "HSE06": 18.7}, {"member": "cell 4, site 96, Zn 54 (4 O and 1 H)", "note": "Its form lies over another that a wider search found at its site. Its form is of a sort that in HSE06 is almost never as stable as charge +1, except in Ga-rich films with no In.", "r²SCAN": 38.7, "LAK": 40.1, "HSE06": 39.5}, {"member": "cell 5, site 117, Zn 52 (3 O and 1 H)", "note": "Its form is shallow in r²SCAN, and may ionise in a larger cell. Its form is of a sort that in HSE06 is almost never as stable as charge +1, except in Ga-rich films with no In.", "r²SCAN": 24.7, "LAK": 25.5, "HSE06": 25.5}, {"member": "cell 5, site 81, Zn 59 (3 O and 1 H)", "note": "Its form is of a sort that in HSE06 is almost never as stable as charge +1, except in Ga-rich films with no In.", "r²SCAN": 10.8, "LAK": 10.8, "HSE06": 10.8}, {"member": "cell 6, site 113, Zn 58 (3 O and 1 H)", "note": "Its form is shallow in r²SCAN, and may ionise in a larger cell. Its form is of a sort that in HSE06 is almost never as stable as charge +1, except in Ga-rich films with no In.", "r²SCAN": 16.5, "LAK": 16.6}, {"member": "cell 6, site 91, Zn 44 (2 O and 1 H)", "note": "Its form is shallow in r²SCAN, and may ionise in a larger cell. Its form lies over another that a wider search found at its site. Its form is of a sort that in HSE06 is almost never as stable as charge +1, except in Ga-rich films with no In.", "r²SCAN": 19.5, "LAK": 20.1, "HSE06": 20.5}, {"member": "cell 7, site 113, Zn 27 (3 O and 1 H)", "note": "Its form is shallow in r²SCAN, and may ionise in a larger cell. Its form is of a sort that in HSE06 is almost never as stable as charge +1, except in Ga-rich films with no In.", "r²SCAN": 20.0, "LAK": 20.5, "HSE06": 20.7}, {"note": "Its form is of a sort that in HSE06 is almost never as stable as charge +1, except in Ga-rich films with no In.", "r²SCAN": 21.3, "LAK": 21.9, "HSE06": 22.1}, {"member": "cell 7, site 147, Zn 35 (3 O and 1 H)", "note": "Its form is shallow in r²SCAN, and may ionise in a larger cell. Its form is of a sort that in HSE06 is almost never as stable as charge +1, except in Ga-rich films with no In.", "r²SCAN": 13.4, "LAK": 13.9, "HSE06": 14.0}]}, {"quantity": "the size of ⁶⁷Zn's C_Q at a metal with a share of the trapped electrons at charge −1 (with two electrons trapped on metals), in MHz", "methods_and_checks": ["Plane-wave PAW DFT in VASP 6.6.1, with the potentials In_d, Ga_d_GW, Zn, O and H, at 450 eV, in a periodic amorphous cell of about 72 metal atoms, made self-consistent at the one k-point (¼, ¼, ¼). Each run begins with a rough one in PBEsol, which in a charged cell gives a BRMIX warning, as it starts from neutral atoms. Every run is a single point at a structure that r²SCAN relaxed in our DFT code, in a cell that a learned potential had quenched. A defect's structure is a minimum from a search about one site. It needn't be the lowest there, nor its charge the stable one. The cell has one defect for about 100 O, and a uniform background cancels any charge. Its O are matched to the perfect film's by the least movement, which also names any vacant site, and a distance from the defect is from the nearest of that site and its H. r²SCAN and LAK are meta-GGAs, and HSE06 is a screened hybrid. A quadrupole coupling, as NMR sees it, is C_Q = eQV_zz/h, where V_zz is the largest principal value in size of the electric field gradient at the nucleus, with the atoms at rest and no spin. η is that tensor's asymmetry, from 0 to 1, and near 1 the sign of C_Q means little. Q is 2.85783 for ²H, −25.58 for ¹⁷O, 772 for ¹¹⁵In, 107 for ⁷¹Ga and 122 for ⁶⁷Zn, in mb (Pyykkö, Mol. Phys. 116, 1328, 2018), the last good to 8%. The cores are frozen, so their polarisation is left out. The atoms described are any H, any hydroxyl's O, the nearest metal to any H on metal and, where electrons are trapped, the nearby metal or pair of metals whose spheres gain most s electrons in r²SCAN. Beside an H, those must also match the metals that hold the electrons in our DFT code. If that leaves no O or no metal, the most changed one is added, which is that within 4 Å whose 1s level the defect moves most, up or down. In, Ga and Zn count as bonded to O within 2.65, 2.35 and 2.5 Å, and to H within 2.45, 2.2 and 2.25, and H to O within 1.3. Against PySCF's r²SCAN with all electrons in 11 small molecules, the gradients at In, Ga and Zn were on average 10 to 12% too small with the usual potentials, and 2 to 4% with semicore ones, which free the next s and p shells. With either they were about 4% too small at O, and 3% too large at H. In four cells of amorphous InGaZnO₄, semicore potentials raised In's by 10%, Ga's by 9% and Zn's by 4%. No value here is corrected for that. In five defects' cells with the usual potentials, a cutoff of 600 eV or four k-points moved an element's in r²SCAN by under 1% on average. No larger cell was tried, and no second code has repeated a film. Against seven measured couplings of Zn, Ga and O in crystalline oxides and hydroxides, r²SCAN's median miss was 20%, which misses our bar of 15%, LAK's 20% and HSE06's 18%. r²SCAN's were 20 to 26% too small at three Ga, 43% at the one Zn, and up to 17% too large at three O. With semicore potentials, which we tried afterwards, its median miss was 18%. We found none at In or H, or in a film."], "members": [{"member": "cell 1, site 130, Zn 41 (2 O and 1 H)", "note": "Its form is shallow in r²SCAN, and may ionise in a larger cell. Its form lies over another that a wider search found at its site. Its form is of a sort that in HSE06 is almost never as stable as charge +1, except in Ga-rich films with no In.", "r²SCAN": 37.5, "LAK": 38.3, "HSE06": 39.7}, {"member": "cell 1, site 130, from a later search, Zn 31 (3 O)", "note": "Its form is shallow in r²SCAN, and may ionise in a larger cell. Its form lies over another that a wider search found at its site. Its form is of a sort that in HSE06 is almost never as stable as charge +1, except in Ga-rich films with no In.", "r²SCAN": 32.3, "LAK": 33.0, "HSE06": 33.3}, {"member": "cell 1, site 130, from a later search, Zn 41 (2 O and 1 H)", "note": "Its form is shallow in r²SCAN, and may ionise in a larger cell. Its form lies over another that a wider search found at its site. Its form is of a sort that in HSE06 is almost never as stable as charge +1, except in Ga-rich films with no In.", "r²SCAN": 24.1, "LAK": 24.5, "HSE06": 25.4}, {"member": "cell 1, site 76, Zn 30 (2 O)", "note": "Its form is shallow in r²SCAN, and may ionise in a larger cell. Its form lies over another that a wider search found at its site. Its form is of a sort that in HSE06 is almost never as stable as charge +1, except in Ga-rich films with no In.", "r²SCAN": 40.2, "LAK": 40.8, "HSE06": 41.1}, {"member": "cell 1, site 76, Zn 45 (3 O and 1 H)", "note": "Its form is shallow in r²SCAN, and may ionise in a larger cell. Its form lies over another that a wider search found at its site. Its form is of a sort that in HSE06 is almost never as stable as charge +1, except in Ga-rich films with no In.", "HSE06": 14.6}, {"member": "cell 1, site 86, Zn 64 (2 O)", "note": "Its form lies over another that a wider search found at its site. Its form is of a sort that in HSE06 is almost never as stable as charge +1, except in Ga-rich films with no In.", "r²SCAN": 46.7, "LAK": 47.4, "HSE06": 47.9}, {"note": "Its form lies over another that a wider search found at its site. Its form is of a sort that in HSE06 is almost never as stable as charge +1, except in Ga-rich films with no In.", "r²SCAN": 9.7, "LAK": 9.8, "HSE06": 10.1}, {"note": "Its form lies over another that a wider search found at its site. Its form is of a sort that in HSE06 is almost never as stable as charge +1, except in Ga-rich films with no In.", "r²SCAN": 19.0, "LAK": 19.6, "HSE06": 20.2}, {"note": "Its form is of a sort that in HSE06 is almost never as stable as charge +1, except in Ga-rich films with no In."}, {"note": "Its form is of a sort that in HSE06 is almost never as stable as charge +1, except in Ga-rich films with no In."}, {"member": "cell 2, site 142, Zn 21 (3 O)", "note": "Its form lies over another that a wider search found at its site. Its form is of a sort that in HSE06 is almost never as stable as charge +1, except in Ga-rich films with no In.", "r²SCAN": 17.9, "LAK": 18.7, "HSE06": 18.6}, {"member": "cell 2, site 142, Zn 29 (2 O and 1 H)", "note": "Its form lies over another that a wider search found at its site. Its form is of a sort that in HSE06 is almost never as stable as charge +1, except in Ga-rich films with no In.", "r²SCAN": 29.7, "LAK": 30.6, "HSE06": 31.2}, {"member": "cell 2, site 142, from a later search, Zn 21 (3 O)", "note": "Its form lies over another that a wider search found at its site. Its form is of a sort that in HSE06 is almost never as stable as charge +1, except in Ga-rich films with no In.", "r²SCAN": 17.9, "LAK": 18.8, "HSE06": 18.7}, {"member": "cell 2, site 142, from a later search, Zn 29 (3 O)", "note": "Its form lies over another that a wider search found at its site. Its form is of a sort that in HSE06 is almost never as stable as charge +1, except in Ga-rich films with no In.", "r²SCAN": 19.7, "LAK": 20.4, "HSE06": 21.0}, {"member": "cell 2, site 83, Zn 67 (3 O)", "note": "Its form lies over another that a wider search found at its site. Its form is of a sort that in HSE06 is almost never as stable as charge +1, except in Ga-rich films with no In.", "r²SCAN": 12.6, "LAK": 13.6, "HSE06": 14.3}, {"member": "cell 3, site 84, Zn 24 (1 O)", "note": "Its form is of a sort that in HSE06 is almost never as stable as charge +1, except in Ga-rich films with no In.", "r²SCAN": 50.8, "LAK": 51.1, "HSE06": 53.2}, {"member": "cell 3, site 84, Zn 54 (3 O)", "note": "Its form is of a sort that in HSE06 is almost never as stable as charge +1, except in Ga-rich films with no In.", "r²SCAN": 20.5, "LAK": 21.0, "HSE06": 21.2}, {"member": "cell 3, site 90, Zn 38 (4 O)", "note": "Its form is shallow in r²SCAN, and may ionise in a larger cell. Its form lies over another that a wider search found at its site. Its form is of a sort that in HSE06 is almost never as stable as charge +1, except in Ga-rich films with no In. Its form relaxes to another structure in HSE06.", "r²SCAN": 19.1, "LAK": 20.0, "HSE06": 20.1}, {"member": "cell 4, site 141, Zn 67 (3 O)", "note": "Its form is of a sort that in HSE06 is almost never as stable as charge +1, except in Ga-rich films with no In.", "r²SCAN": 24.1, "LAK": 24.8, "HSE06": 24.8}, {"member": "cell 5, site 116, Zn 49 (3 O)", "note": "Its form is shallow in r²SCAN, and may ionise in a larger cell. Its form lies over another that a wider search found at its site. Its form is of a sort that in HSE06 is almost never as stable as charge +1, except in Ga-rich films with no In.", "r²SCAN": 9.7, "LAK": 10.6, "HSE06": 11.3}, {"member": "cell 5, site 117, Zn 19 (3 O)", "note": "Its form is shallow in r²SCAN, and may ionise in a larger cell. Its form is of a sort that in HSE06 is almost never as stable as charge +1, except in Ga-rich films with no In.", "r²SCAN": 28.7, "LAK": 29.6, "HSE06": 30.5}, {"member": "cell 5, site 117, Zn 56 (2 O and 1 H)", "note": "Its form is shallow in r²SCAN, and may ionise in a larger cell. Its form is of a sort that in HSE06 is almost never as stable as charge +1, except in Ga-rich films with no In.", "r²SCAN": 27.1, "LAK": 27.8, "HSE06": 28.1}, {"member": "cell 5, site 81, Zn 30 (3 O)", "note": "Its form is of a sort that in HSE06 is almost never as stable as charge +1, except in Ga-rich films with no In.", "r²SCAN": 15.6, "LAK": 16.3, "HSE06": 16.4}, {"member": "cell 6, site 100, Zn 22 (2 O and 1 H)", "note": "Its form is of a sort that in HSE06 is almost never as stable as charge +1, except in Ga-rich films with no In.", "r²SCAN": 14.7, "LAK": 15.4}, {"member": "cell 6, site 113, Zn 52 (3 O)", "note": "Its form is shallow in r²SCAN, and may ionise in a larger cell. Its form is of a sort that in HSE06 is almost never as stable as charge +1, except in Ga-rich films with no In.", "r²SCAN": 16.8, "LAK": 17.6, "HSE06": 18.0}, {"member": "cell 6, site 91, Zn 41 (2 O and 1 H)", "note": "Its form is shallow in r²SCAN, and may ionise in a larger cell. Its form lies over another that a wider search found at its site. Its form is of a sort that in HSE06 is almost never as stable as charge +1, except in Ga-rich films with no In.", "r²SCAN": 29.7, "LAK": 30.7, "HSE06": 30.8}, {"member": "cell 7, site 113, Zn 39 (3 O)", "note": "Its form is shallow in r²SCAN, and may ionise in a larger cell. Its form is of a sort that in HSE06 is almost never as stable as charge +1, except in Ga-rich films with no In.", "r²SCAN": 24.9, "LAK": 25.2, "HSE06": 25.3}, {"member": "cell 7, site 113, Zn 70 (3 O)", "note": "Its form is shallow in r²SCAN, and may ionise in a larger cell. Its form is of a sort that in HSE06 is almost never as stable as charge +1, except in Ga-rich films with no In.", "r²SCAN": 10.7, "LAK": 11.4, "HSE06": 12.2}, {"note": "Its form is of a sort that in HSE06 is almost never as stable as charge +1, except in Ga-rich films with no In.", "r²SCAN": 25.1, "LAK": 25.7, "HSE06": 25.9}, {"member": "cell 7, site 147, Zn 46 (3 O)", "note": "Its form is shallow in r²SCAN, and may ionise in a larger cell. Its form is of a sort that in HSE06 is almost never as stable as charge +1, except in Ga-rich films with no In.", "r²SCAN": 16.6, "LAK": 17.5, "HSE06": 17.7}, {"member": "cell 7, site 147, Zn 61 (3 O)", "note": "Its form is shallow in r²SCAN, and may ionise in a larger cell. Its form is of a sort that in HSE06 is almost never as stable as charge +1, except in Ga-rich films with no In.", "r²SCAN": 10.9, "LAK": 11.7, "HSE06": 11.8}]}, {"quantity": "the size of ⁶⁷Zn's C_Q at the nearest metal to an H on metal at charge +1, in MHz", "methods_and_checks": ["Plane-wave PAW DFT in VASP 6.6.1, with the potentials In_d, Ga_d_GW, Zn, O and H, at 450 eV, in a periodic amorphous cell of about 72 metal atoms, made self-consistent at the one k-point (¼, ¼, ¼). Each run begins with a rough one in PBEsol, which in a charged cell gives a BRMIX warning, as it starts from neutral atoms. Every run is a single point at a structure that r²SCAN relaxed in our DFT code, in a cell that a learned potential had quenched. A defect's structure is a minimum from a search about one site. It needn't be the lowest there, nor its charge the stable one. The cell has one defect for about 100 O, and a uniform background cancels any charge. Its O are matched to the perfect film's by the least movement, which also names any vacant site, and a distance from the defect is from the nearest of that site and its H. r²SCAN and LAK are meta-GGAs, and HSE06 is a screened hybrid. A quadrupole coupling, as NMR sees it, is C_Q = eQV_zz/h, where V_zz is the largest principal value in size of the electric field gradient at the nucleus, with the atoms at rest and no spin. η is that tensor's asymmetry, from 0 to 1, and near 1 the sign of C_Q means little. Q is 2.85783 for ²H, −25.58 for ¹⁷O, 772 for ¹¹⁵In, 107 for ⁷¹Ga and 122 for ⁶⁷Zn, in mb (Pyykkö, Mol. Phys. 116, 1328, 2018), the last good to 8%. The cores are frozen, so their polarisation is left out. The atoms described are any H, any hydroxyl's O, the nearest metal to any H on metal and, where electrons are trapped, the nearby metal or pair of metals whose spheres gain most s electrons in r²SCAN. Beside an H, those must also match the metals that hold the electrons in our DFT code. If that leaves no O or no metal, the most changed one is added, which is that within 4 Å whose 1s level the defect moves most, up or down. In, Ga and Zn count as bonded to O within 2.65, 2.35 and 2.5 Å, and to H within 2.45, 2.2 and 2.25, and H to O within 1.3. Against PySCF's r²SCAN with all electrons in 11 small molecules, the gradients at In, Ga and Zn were on average 10 to 12% too small with the usual potentials, and 2 to 4% with semicore ones, which free the next s and p shells. With either they were about 4% too small at O, and 3% too large at H. In four cells of amorphous InGaZnO₄, semicore potentials raised In's by 10%, Ga's by 9% and Zn's by 4%. No value here is corrected for that. In five defects' cells with the usual potentials, a cutoff of 600 eV or four k-points moved an element's in r²SCAN by under 1% on average. No larger cell was tried, and no second code has repeated a film. Against seven measured couplings of Zn, Ga and O in crystalline oxides and hydroxides, r²SCAN's median miss was 20%, which misses our bar of 15%, LAK's 20% and HSE06's 18%. r²SCAN's were 20 to 26% too small at three Ga, 43% at the one Zn, and up to 17% too large at three O. With semicore potentials, which we tried afterwards, its median miss was 18%. We found none at In or H, or in a film."], "members": [{"member": "cell 1, site 130, Zn 41 (3 O and 1 H)", "r²SCAN": 15.9, "LAK": 16.3, "HSE06": 16.5}, {"member": "cell 1, site 76, Zn 66 (3 O and 1 H)", "note": "Its form lies over another that a wider search found at its site."}, {"note": "Its form leaves a lasting rearrangement of the film.", "r²SCAN": 11.0, "LAK": 11.2, "HSE06": 11.3}, {"member": "cell 2, site 142, Zn 29 (3 O and 1 H)", "r²SCAN": 15.2, "LAK": 15.3, "HSE06": 15.4}, {"member": "cell 3, site 90, Zn 45 (3 O and 1 H)", "r²SCAN": 21.5, "LAK": 22.1, "HSE06": 22.2}, {"member": "cell 4, site 141, Zn 67 (3 O and 1 H)", "r²SCAN": 32.1, "LAK": 32.7, "HSE06": 33.1}, {"member": "cell 5, site 116, Zn 49 (3 O and 1 H)", "r²SCAN": 3.9, "LAK": 3.9, "HSE06": 4.1}, {"member": "cell 5, site 117, Zn 19 (3 O and 1 H)", "r²SCAN": 22.4, "LAK": 22.8, "HSE06": 23.1}, {"member": "cell 6, site 91, Zn 44 (3 O and 1 H)", "r²SCAN": 23.6, "LAK": 24.1, "HSE06": 24.3}, {"member": "cell 7, site 113, Zn 70 (3 O and 1 H)", "note": "Its form lies over another that a wider search found at its site.", "r²SCAN": 20.1, "LAK": 20.6, "HSE06": 20.7}, {"member": "cell 7, site 113, from a later search, Zn 27 (3 O and 1 H)", "r²SCAN": 25.9, "LAK": 26.6, "HSE06": 26.8}, {"member": "cell 7, site 147, Zn 35 (3 O and 1 H)", "r²SCAN": 15.9, "HSE06": 16.3}]}, {"quantity": "the size of ⁷¹Ga's C_Q at the nearest metal to an H on metal at charge +1, in MHz", "methods_and_checks": ["Plane-wave PAW DFT in VASP 6.6.1, with the potentials In_d, Ga_d_GW, Zn, O and H, at 450 eV, in a periodic amorphous cell of about 72 metal atoms, made self-consistent at the one k-point (¼, ¼, ¼). Each run begins with a rough one in PBEsol, which in a charged cell gives a BRMIX warning, as it starts from neutral atoms. Every run is a single point at a structure that r²SCAN relaxed in our DFT code, in a cell that a learned potential had quenched. A defect's structure is a minimum from a search about one site. It needn't be the lowest there, nor its charge the stable one. The cell has one defect for about 100 O, and a uniform background cancels any charge. Its O are matched to the perfect film's by the least movement, which also names any vacant site, and a distance from the defect is from the nearest of that site and its H. r²SCAN and LAK are meta-GGAs, and HSE06 is a screened hybrid. A quadrupole coupling, as NMR sees it, is C_Q = eQV_zz/h, where V_zz is the largest principal value in size of the electric field gradient at the nucleus, with the atoms at rest and no spin. η is that tensor's asymmetry, from 0 to 1, and near 1 the sign of C_Q means little. Q is 2.85783 for ²H, −25.58 for ¹⁷O, 772 for ¹¹⁵In, 107 for ⁷¹Ga and 122 for ⁶⁷Zn, in mb (Pyykkö, Mol. Phys. 116, 1328, 2018), the last good to 8%. The cores are frozen, so their polarisation is left out. The atoms described are any H, any hydroxyl's O, the nearest metal to any H on metal and, where electrons are trapped, the nearby metal or pair of metals whose spheres gain most s electrons in r²SCAN. Beside an H, those must also match the metals that hold the electrons in our DFT code. If that leaves no O or no metal, the most changed one is added, which is that within 4 Å whose 1s level the defect moves most, up or down. In, Ga and Zn count as bonded to O within 2.65, 2.35 and 2.5 Å, and to H within 2.45, 2.2 and 2.25, and H to O within 1.3. Against PySCF's r²SCAN with all electrons in 11 small molecules, the gradients at In, Ga and Zn were on average 10 to 12% too small with the usual potentials, and 2 to 4% with semicore ones, which free the next s and p shells. With either they were about 4% too small at O, and 3% too large at H. In four cells of amorphous InGaZnO₄, semicore potentials raised In's by 10%, Ga's by 9% and Zn's by 4%. No value here is corrected for that. In five defects' cells with the usual potentials, a cutoff of 600 eV or four k-points moved an element's in r²SCAN by under 1% on average. No larger cell was tried, and no second code has repeated a film. Against seven measured couplings of Zn, Ga and O in crystalline oxides and hydroxides, r²SCAN's median miss was 20%, which misses our bar of 15%, LAK's 20% and HSE06's 18%. r²SCAN's were 20 to 26% too small at three Ga, 43% at the one Zn, and up to 17% too large at three O. With semicore potentials, which we tried afterwards, its median miss was 18%. We found none at In or H, or in a film."], "members": [{"member": "cell 1, site 86, Ga 8 (3 O and 1 H)", "note": "Its form leaves a lasting rearrangement of the film.", "r²SCAN": 19.1, "LAK": 19.2, "HSE06": 19.7}, {"member": "cell 2, site 83, Ga 3 (3 O and 1 H)", "note": "Its form leaves a lasting rearrangement of the film.", "r²SCAN": 9.7, "LAK": 9.6, "HSE06": 10.2}, {"member": "cell 3, site 119, Ga 6 (3 O and 1 H)", "r²SCAN": 7.8, "LAK": 7.7, "HSE06": 8.3}, {"member": "cell 3, site 84, Ga 4 (3 O and 1 H)", "r²SCAN": 7.8, "LAK": 7.8, "HSE06": 8.2}, {"member": "cell 4, site 130, Ga 6 (3 O and 1 H)", "r²SCAN": 14.5, "LAK": 14.4, "HSE06": 14.8}, {"member": "cell 4, site 96, Ga 9 (3 O and 1 H)", "r²SCAN": 29.0, "LAK": 29.0, "HSE06": 30.6}, {"member": "cell 5, site 81, Ga 3 (3 O and 1 H)", "r²SCAN": 7.2, "LAK": 7.1, "HSE06": 7.6}, {"member": "cell 6, site 100, Ga 3 (3 O and 1 H)", "r²SCAN": 8.9, "LAK": 8.7, "HSE06": 9.6}, {"member": "cell 6, site 113, Ga 0 (3 O and 1 H)", "r²SCAN": 7.8, "LAK": 7.8, "HSE06": 8.3}, {"LAK": 18.1, "HSE06": 18.6}]}, {"quantity": "the size of ⁷¹Ga's C_Q at the nearest metal to an H on metal at charge −1 (with two electrons trapped on metals), in MHz", "methods_and_checks": ["Plane-wave PAW DFT in VASP 6.6.1, with the potentials In_d, Ga_d_GW, Zn, O and H, at 450 eV, in a periodic amorphous cell of about 72 metal atoms, made self-consistent at the one k-point (¼, ¼, ¼). Each run begins with a rough one in PBEsol, which in a charged cell gives a BRMIX warning, as it starts from neutral atoms. Every run is a single point at a structure that r²SCAN relaxed in our DFT code, in a cell that a learned potential had quenched. A defect's structure is a minimum from a search about one site. It needn't be the lowest there, nor its charge the stable one. The cell has one defect for about 100 O, and a uniform background cancels any charge. Its O are matched to the perfect film's by the least movement, which also names any vacant site, and a distance from the defect is from the nearest of that site and its H. r²SCAN and LAK are meta-GGAs, and HSE06 is a screened hybrid. A quadrupole coupling, as NMR sees it, is C_Q = eQV_zz/h, where V_zz is the largest principal value in size of the electric field gradient at the nucleus, with the atoms at rest and no spin. η is that tensor's asymmetry, from 0 to 1, and near 1 the sign of C_Q means little. Q is 2.85783 for ²H, −25.58 for ¹⁷O, 772 for ¹¹⁵In, 107 for ⁷¹Ga and 122 for ⁶⁷Zn, in mb (Pyykkö, Mol. Phys. 116, 1328, 2018), the last good to 8%. The cores are frozen, so their polarisation is left out. The atoms described are any H, any hydroxyl's O, the nearest metal to any H on metal and, where electrons are trapped, the nearby metal or pair of metals whose spheres gain most s electrons in r²SCAN. Beside an H, those must also match the metals that hold the electrons in our DFT code. If that leaves no O or no metal, the most changed one is added, which is that within 4 Å whose 1s level the defect moves most, up or down. In, Ga and Zn count as bonded to O within 2.65, 2.35 and 2.5 Å, and to H within 2.45, 2.2 and 2.25, and H to O within 1.3. Against PySCF's r²SCAN with all electrons in 11 small molecules, the gradients at In, Ga and Zn were on average 10 to 12% too small with the usual potentials, and 2 to 4% with semicore ones, which free the next s and p shells. With either they were about 4% too small at O, and 3% too large at H. In four cells of amorphous InGaZnO₄, semicore potentials raised In's by 10%, Ga's by 9% and Zn's by 4%. No value here is corrected for that. In five defects' cells with the usual potentials, a cutoff of 600 eV or four k-points moved an element's in r²SCAN by under 1% on average. No larger cell was tried, and no second code has repeated a film. Against seven measured couplings of Zn, Ga and O in crystalline oxides and hydroxides, r²SCAN's median miss was 20%, which misses our bar of 15%, LAK's 20% and HSE06's 18%. r²SCAN's were 20 to 26% too small at three Ga, 43% at the one Zn, and up to 17% too large at three O. With semicore potentials, which we tried afterwards, its median miss was 18%. We found none at In or H, or in a film."], "members": [{"member": "cell 1, site 86, Ga 8 (4 O and 1 H)", "note": "Its form lies over another that a wider search found at its site. Its form is of a sort that in HSE06 is almost never as stable as charge +1, except in Ga-rich films with no In.", "r²SCAN": 22.4, "LAK": 22.6, "HSE06": 22.8}, {"member": "cell 1, site 86, from a later search, Ga 8 (3 O and 1 H)", "note": "Its form is shallow in r²SCAN, and may ionise in a larger cell. Its form is of a sort that in HSE06 is almost never as stable as charge +1, except in Ga-rich films with no In.", "r²SCAN": 9.1, "LAK": 9.9, "HSE06": 9.4}, {"member": "cell 3, site 84, Ga 4 (3 O and 1 H)", "note": "Its form is of a sort that in HSE06 is almost never as stable as charge +1, except in Ga-rich films with no In.", "r²SCAN": 9.2, "LAK": 9.1, "HSE06": 9.7}, {"member": "cell 5, site 116, Ga 1 (3 O and 1 H)", "note": "Its form is shallow in r²SCAN, and may ionise in a larger cell. Its form lies over another that a wider search found at its site. Its form is of a sort that in HSE06 is almost never as stable as charge +1, except in Ga-rich films with no In.", "r²SCAN": 20.0, "LAK": 20.0, "HSE06": 20.6}], "agreement": {"margin": 0.2, "all methods": {"on_each_member's_sign": {"agree": 4, "disagree": 0}, "on_each_pair's_order": {"agree": 5, "disagree": 1}}, "LAK against r²SCAN": {"on_each_member's_sign": {"agree": 4, "disagree": 0}, "on_each_pair's_order": {"agree": 5, "disagree": 0, "too_close_to_tell": 1}, "mean_difference": 0.225, "mean_absolute_difference_as_percent_of_the_mean_size": 1.8, "mean_absolute_difference_in_changes_between_members_as_percent_of_their_mean_size": 5.7}, "HSE06 against r²SCAN": {"on_each_member's_sign": {"agree": 4, "disagree": 0}, "on_each_pair's_order": {"agree": 5, "disagree": 0, "too_close_to_tell": 1}, "mean_difference": 0.45, "mean_absolute_difference_as_percent_of_the_mean_size": 3.0, "mean_absolute_difference_in_changes_between_members_as_percent_of_their_mean_size": 2.0}}}]}